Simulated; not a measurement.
{"formula": "Mn2Ru3Al", "space_group": "Cmmm", "property": "altermagnetism and spin splitting", "method": {"name": "r²SCAN", "program": "dft", "known_error": "Its classing of a given order agreed with a second analysis for all 137 antiferromagnets in our tests, so it is as sure as the calculated order and structure."}, "notes": ["In the calculated order, spins are opposed in all of the Mn–Mn pairs at 2.97 Å and in none at 3.00 Å. The real crystal's pattern can be another.", "The remaining notes are on the crystal's structure and ground state.", "r²SCAN can give a metal moments that are too large, or that the real one lacks, and can choose the wrong order.", "r²SCAN's large moments on Mn made several metals' volumes over 5% too large in our tests."], "values": {"is_altermagnet": false, "largest_spin_moment_within_a_sphere_μB": 3.34}, "structure": {"cell": {"a": 4.211, "b": 12.619, "c": 3.004}, "sites": [["Mn", "4i", 0, 0.3327, 0], ["Ru", "2c", 0.5, 0, 0.5], ["Ru", "4j", 0, 0.1671, 0.5], ["Al", "2a", 0, 0, 0]], "relaxed_in": "r²SCAN", "starting_structure": "a calculated one from the Alexandria database"}, "ground_state": {"method": "r²SCAN", "program": "dft", "energy_above_hull_meV_per_atom": 23, "magnetic_order": "antiferromagnetic"}, "notes_on_the_results": {"notes": ["It isn't an altermagnet, since a translation takes one spin's atoms to the other's, which makes the two spins' bands the same at every k-point. None of the orders that were searched is one."]}}